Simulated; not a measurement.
{"formula": "Li2HgMnCl6", "space_group": "R3", "property": "magnetic ground state among collinear orders", "method": {"name": "r²SCAN+U (U = 1.7 eV on Mn)", "program": "dft", "known_error": "On oxides and halides with a U in our tests, it told rightly whether a magnet has a net moment or is an antiferromagnet in 158 of 184, missed measured ordered moments by 0.3 μB on average, and gave an order to 10 of 11 that really have none. Its competing phases and elements may have used any of our builds. Put on one zero, their energies agreed within 0.13 meV per atom in nine of ten, but about one magnetic run in fifty ended in another state."}, "notes": ["The moments are spins alone, and a site's is that within a sphere whose radius is about 0.4 of its atom's shortest bond.", "The values with spin–orbit coupling rest on a further run, with no atom moved and the spins started along c. All the others leave it out.", "In our tests on five chlorides and bromides, the gap in r²SCAN with a U was up to 1.5 eV too narrow."], "caution": "Some of these results are doubtful; see the notes after them.", "values": {"magnetic_order": "antiferromagnetic", "kind_of_order_is_decided_in_this_method": true, "net_moment_μB_per_formula_unit": 0.0, "site_moments_μB": {"Mn": [4.47, -4.47]}, "with_spin_orbit": {"sizes_of_spin_moments_μB": {"Mn": 4.47}}, "without_it_on_the_same_k_points": {"sizes_of_spin_moments_μB": {"Mn": 4.47}}, "list_of_orders": [{"order": "the ground state's order (spins opposed in 2/3 of the Mn–Mn pairs at 6.47 Å and 2/3 at 6.97 Å)", "energy_meV_per_magnetic_atom": -2.0}, {"order": "spins opposed in none of the Mn–Mn pairs at 6.47 Å and all at 6.97 Å", "energy_meV_per_magnetic_atom": -1.7}, {"order": "spins opposed in 2/3 of the Mn–Mn pairs at 6.47 Å and 1/3 at 6.97 Å", "energy_meV_per_magnetic_atom": -1.3}, {"order": "parallel spins", "energy_meV_per_magnetic_atom": 0}]}, "structure": {"cell": {"a": 6.467, "c": 17.67}, "sites": [["Li", "3a", 0, 0, 0], ["Li", "3a", 0, 0, 0.4893], ["Hg", "3a", 0, 0, 0.1975], ["Mn", "3a", 0, 0, 0.6889], ["Cl", "9b", 0.0137, 0.6665, 0.7559], ["Cl", "9b", 0.0215, 0.3155, 0.5923]], "relaxed_in": "r²SCAN+U (U = 1.7 eV on Mn)", "starting_structure": "a calculated one from the Alexandria database"}, "ground_state": {"method": "r²SCAN+U", "program": "dft", "energy_above_hull_meV_per_atom": 32}, "notes_on_the_results": {"notes": ["By their coarse meshes of k-points, the list's energies can be several meV off.", "Spins are opposed in 2/3 of the Mn–Mn pairs at 6.47 Å and in 2/3 at 6.97 Å. The spins form alternating (012) layers, 4.7 Å apart. With its spins parallel, the net moment is 5.00 μB per formula unit, which counts the spin outside the spheres too.", "This is the lowest state found from four collinear starts. The list's distances and energies, per Mn, are from rougher runs with fewer k-points, on the structure relaxed from parallel spins. With the full k-points, and relaxed only where that promised a gain, this state lies 2.0 meV per Mn below parallel spins. Relaxing this order promised next to no gain, so its structure is the one to which the parallel start relaxed."]}}